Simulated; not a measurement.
{"formula": "TiNbMoCo", "space_group": "F-43m", "property": "optical response and colour of a metal", "method": {"name": "r²SCAN", "program": "dft", "known_error": "In our tests on 21 metals, its reflectance near 633 nm missed the measured one by 4 percentage points in the median, but by 19 to 28 in copper, TiN and AuAl₂, and in an earlier test by 38 in VN."}, "notes": ["The spectrum is that of independent particles, without local fields or spin–orbit coupling. The free electrons' damping isn't calculated, but taken as 0.1 eV. The transitions between bands are smeared by 0.1 eV, and their lifetimes, which would smooth peaks and dips, are left out.", "A reflectance is a flat surface's at normal incidence, and the colour is that of its mirror reflection in daylight. They and ε are means over polarisations. The film is free-standing and has that mean ε, and the sunlight is AM1.5G. The sphere is far smaller than the wavelength, and a value for a range is a mean over photon energy. The dip is the lowest clear local minimum from 390 to 750 nm, and its place is only rough.", "These are the figures of the magnetic order that is given, and can change much with that order. The plasma energy and colour can be far off if the moments are false. Its magnetic order, with its orbitals, has less symmetry than the structure, and so adds to any difference between polarisations. Domains, or warmth, would average that part out.", "The lowest plasmon is taken as the first energy at which ε₁ rises through zero with an ε₂ under 2, or under 5 if that zero is sharp. The strongest peak of energy loss can lie far higher. Over 8 eV ε₁ often grazes zero, so the plasmon can be many eV wide, and another zero could have counted. Its energy hasn't been tested against measurement.", "The remaining notes are on the crystal's structure and ground state.", "r²SCAN puts the magnetic metals Cr, Fe and Co too low in energy beside many of their compounds, so one that has been made can seem unstable, most of all where that element is among its competing phases.", "r²SCAN can give a metal moments that are too large, or that the real one lacks, and can choose the wrong order."], "values": {"unscreened_plasma_energy_of_free_electrons_eV": 3.95, "least_unscreened_plasma_energy_over_polarisations_eV": 3.89, "lowest_plasmon_eV": 15.09, "interband_onset_eV": null, "reflectance_percent": {"450 nm": 63, "550 nm": 65, "633 nm": 60, "650 nm": 59}, "permittivity_at_633_nm": {"ε1": 10, "ε2": 36}, "dip_in_reflectance": {"wavelength_nm": 670, "reflectance_percent": 59}, "interband_ε2": {"0.5 eV": 43, "0.75 eV": 53, "1 eV": 55, "1.25 eV": 56, "1.5 eV": 42, "2 eV": 37, "3 eV": 27, "5 eV": 13}, "colour_CIELAB": {"L*": 84, "a*": -3, "b*": 0, "C*": 3}, "sunlight_absorbed_by_an_opaque_piece_percent": 36, "daylight_through_a_10_nm_film_percent": 9, "absorption_of_a_small_sphere_in_water_um2_per_um3": {"400 to 700 nm": 7.8, "700 to 1350 nm": 3.0}, "mean_interband_ε2_from_800_to_2500_nm": 52}, "structure": {"cell": {"a": 6.215}, "sites": [["Ti", "4a", 0, 0, 0], ["Nb", "4b", 0.5, 0.5, 0.5], ["Mo", "4c", 0.25, 0.25, 0.25], ["Co", "4d", 0.75, 0.75, 0.75]], "relaxed_in": "r²SCAN", "starting_structure": "a calculated one from the Alexandria database"}, "ground_state": {"method": "r²SCAN", "program": "dft", "energy_above_hull_meV_per_atom": 107, "magnetic_order": "antiferromagnetic"}, "notes_on_the_results": {"notes": ["The free electrons' plasma energy is 3.95 eV (4.1 along c, 3.9 along a and 3.9 along b). The mean ε₁ first rises through zero at 0.47 eV, but with an ε₂ of 56 that is too damped to count as a plasmon. The lowest zero that is sharp, or has little loss, is the plasmon at 15.09 eV.", "Up to 8 eV, the mean ε₂ of the transitions between bands has local peaks of 57 at 1.1 eV and 44 at 2.2 eV. It is already over 1 at 0.3 eV, the lowest energy that is looked at, so no onset is given. A clear window, in which it stays under 1 just above the plasmon, is looked for only where the plasmon lies under 5 eV.", "The absorption of a small sphere of it in water has no strong, clear peak between 0.5 and 5 eV, but rises to 38 μm² per μm³ by 5 eV. The sphere's plasmon needs ε₁ near −3.5 and a small ε₂."]}, "run_times": {"this_property": ["r²SCAN single point with independent-particle optics (8 atoms, 720 k-points, 180-point k-mesh for the optics, 135 bands, k·p interpolation between the k-points, spin-polarised): 4.8 min on 4 vCPUs (Intel Xeon)."]}}